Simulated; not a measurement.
{"formula": "PbSe", "space_group": "Fm-3m", "property": "the elastic constants, and the bulk, shear and Young's moduli", "method": {"name": "small strains, starting from the crystal as relaxed in BEEF-vdW", "program": "VASP 6.6.1", "run_in": "BEEF-vdW", "as_run": ["VASP strained the relaxed crystal, in BEEF-vdW."], "in_general": "The cell is strained slightly along each independent direction, its atoms are relaxed, and the elastic constants are read from the stresses, in the ground state's own method and magnetic order. The moduli are Hill's means for a dense polycrystal at 0 K. They say how a perfect crystal gives at first, and nothing of when it yields or breaks. Our DFT code, VASP or ABINIT gives the forces and stresses, and our own scripts fit the constants to them. Outside our DFT code they also relax the atoms, and they correct VASP's stress for its cutoff."}, "notes": ["VASP strained the relaxed crystal, in BEEF-vdW."], "structure": {"cell": {"a": 6.279}, "sites": [["Pb", "4a", 0, 0, 0], ["Se", "4b", 0.5, 0.5, 0.5]], "relaxed_in": "BEEF-vdW", "starting_structure": "a measured one from the Crystallography Open Database"}, "values": {"bulk_modulus_in_GPa": 44, "shear_modulus_in_GPa": 26, "Young's_modulus_in_GPa": 65}, "notes_on_the_results": {"notes": ["Elastic constants in GPa (atoms relaxed under strains of about 1%): C₁₁ = 108, C₁₂ = 11.8, C₄₄ = 16.7.", "A polycrystal, by Hill's mean: bulk modulus 44.0 GPa, shear modulus 26.0 GPa, Young's modulus 65.1 GPa, Poisson's ratio 0.25."]}, "run_times": {"this_calculation": ["The learned potential PET-OMat, finite-difference Hessian to precondition DFT's relaxation, 2 runs (2 atoms): 1 s each on 4 vCPUs (AMD EPYC).", "VASP, BEEF-vdW relaxation in a fixed cell for the elastic constants, 2 runs (2 atoms, 7×7×7 k-mesh, 1 step): 21 to 23 s each on 16 vCPUs (AMD EPYC).", "Together these used 12 vCPU-minutes."]}}